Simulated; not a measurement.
{"formula": "GdYb(PO4)2", "space_group": "I-4m2", "property": "orbital make-up of the electronic states", "method": {"name": "r²SCAN, with Löwdin's projections of the states", "program": "our DFT code", "known_error": "In our tests on 61 crystals, our DFT code and VASP agreed within 0.05 eV on a centre and 1 point on a share nine times in ten, but another choice of orbitals often changes a share by 10 to 60% of itself, and typically moves a centre by 0.1 eV, or by 0.3 for an early metal's d and 0.7 for a metal's p."}, "notes": ["Our DFT code projects the states on free atoms' orbitals, made orthogonal by Löwdin's method, and our own script averages over energy, so counts and shares are approximate.", "A shell's centre is the mean energy of the middle 80% of its filled states, over all its element's atoms, and its marks are the means around their 10% and 90% points. Its count includes its share of the bonds, so a formally empty shell has one too.", "What a shell has below the lowest energy that is counted, as in the 2s bands of N, O and F, is left out, so its count can be short.", "r²SCAN puts Gd's filled 4f states about 3 eV too high, and its empty ones too low.", "Energies are from the valence-band top, and states are counted down to −12 eV. A shell may have gaps between its marks, so its centre is a mean and needn't be a level. Weight in a distant band can pull a mark far out, and the centre too.", "The shares of the highest filled and the lowest empty state are means over any states that are degenerate with them. Those within 0.3 eV can differ, since a flatter band nearby can outweigh that state.", "The rest of the states lies in shells that aren't named, such as most elements' outer s, or in no orbital, as between the atoms. Most metals' empty p shells aren't projected on, so their neighbours' counts and shares take in part of that weight.", "The d shells of Gd and Yb are wide enough to take in part of the neighbours' states, so their weight in the filled states can be too high.", "These states are calculated without spin–orbit coupling, which would split Gd 4f and Yb 4f.", "The remaining notes are on the crystal's structure and ground state.", "r²SCAN binds trivalent Yb too weakly, by about 0.6 eV for each Yb atom beyond its usual error, and divalent YbCl₂ by 0.4, in our tests against measurement. It also puts Yb's filled 4f levels too high, which narrows the gap of a compound of divalent Yb or closes it.", "Beside the open 4f shell of trivalent Ce, Eu or Yb, the gap in r²SCAN usually opens at the 4f levels, and was 4 to 8 times too narrow in our tests on five oxides.", "r²SCAN can choose the wrong magnetic order, or give one to a crystal that really has none."], "structure": {"cell": {"a": 6.918, "c": 6.038}, "sites": [["Gd", "2a", 0, 0, 0], ["Yb", "2c", 0, 0.5, 0.25], ["P", "2b", 0, 0, 0.5], ["P", "2d", 0, 0.5, 0.75], ["O", "8i", 0.1761, 0, 0.6568], ["O", "8i", 0.3274, 0, 0.0892]], "relaxed_in": "r²SCAN", "starting_structure": "a calculated one from the Alexandria database"}, "values": {"filled_shells": {"Gd 5d": {"electrons_per_atom": 1.2, "centre_eV": -3.36, "lower_mark_eV": -6.3, "upper_mark_eV": -1.0}, "Gd 4f": {"electrons_per_atom": 7.1, "centre_eV": -1.84, "lower_mark_eV": -2.3, "upper_mark_eV": -1.3}, "Yb 5d": {"electrons_per_atom": 1.1, "centre_eV": -3.44, "lower_mark_eV": -6.2, "upper_mark_eV": -1.1}, "Yb 4f": {"electrons_per_atom": 13.0, "centre_eV": -1.43, "lower_mark_eV": -2.5, "upper_mark_eV": -0.4}, "P 3p": {"electrons_per_atom": 1.0, "centre_eV": -5.05, "lower_mark_eV": -5.6, "upper_mark_eV": -3.1}, "O 2p": {"electrons_per_atom": 5.0, "centre_eV": -2.61, "lower_mark_eV": -5.8, "upper_mark_eV": -0.4}}, "shares_within_0.3_eV_of_the_valence_band_top_percent": {"O 2p": 71, "Yb 4f": 26, "Gd 4f": 1, "the rest": 1}, "shares_within_0.3_eV_of_the_conduction_band_bottom_percent": {"Yb 4f": 94, "O 2p": 5, "the rest": 1}, "shares_of_the_highest_filled_state_percent": {"O 2p": 98, "Yb 4f": 1, "the rest": 1}, "shares_of_the_lowest_empty_state_percent": {"Yb 4f": 95, "O 2p": 4, "the rest": 1}}, "ground_state": {"method": "r²SCAN", "program": "our DFT code", "energy_above_hull_meV_per_atom": 4, "magnetic_order": "antiferromagnetic"}, "run_times": {"this_property": ["Our DFT code, r²SCAN single point with density of states (48 atoms, 5×5×5 k-mesh, 8×8×8 k-mesh for the density of states, spin-polarised): 44 min on 16 vCPUs (Intel Xeon).", "Our DFT code, r²SCAN single point with density of states (48 atoms, 5×5×5 k-mesh, 8×8×8 k-mesh for the density of states, spin-polarised): 24 min on 32 vCPUs (Intel Xeon).", "Together these used 24 vCPU-hours."]}}